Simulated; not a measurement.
{"formula": "Zr2PdZn", "space_group": "I4/mmm", "property": "electric field gradients and quadrupole couplings", "method": {"name": "r²SCAN", "program": "our DFT code", "known_error": "In our tests on 74 crystals, 83 quadrupole couplings of various elements lay typically 10% from the measured ones, and within 25% four times in five, though small ones can be far off."}, "notes": ["The gradients are for atoms at rest. Vzz is the tensor's principal value of largest size. A coupling is the size of eQVzz/h, for the isotope's tabulated quadrupole moment Q (Stone, IAEA, INDC(NDS)-0833, 2021).", "The gradient at Pd is what is left of large parts that cancel. In our repeats of gradients over 0.3 × 10²¹ V/m² that passed our other checks, our DFT code's and VASP's sizes differed by over a quarter at 3 of 36 sites of Pd and 12 of 55 of Pt."], "caution": "Some of these results are doubtful; see the notes after them.", "structure": {"cell": {"a": 4.266, "c": 8.028}, "sites": [["Zr", "4d", 0, 0.5, 0.25], ["Pd", "2a", 0, 0, 0], ["Zn", "2b", 0, 0, 0.5]], "relaxed_in": "r²SCAN", "starting_structure": "a calculated one from the Open Quantum Materials Database"}, "values": {"sites": {"Zr": {"Vzz_1e21_V_per_m2": -1.74, "asymmetry": 0.0, "isotope": "91Zr", "quadrupole_coupling_size_MHz": 7.42, "highest_NQR_line_MHz": 2.23}, "Pd": {"Vzz_1e21_V_per_m2": -1.18, "asymmetry": 0.0, "isotope": "105Pd", "quadrupole_coupling_size_MHz": 18.9, "highest_NQR_line_MHz": 5.67}, "Zn": {"Vzz_1e21_V_per_m2": -5.08, "asymmetry": 0.0, "Vzz_axis": "along c", "isotope": "67Zn", "quadrupole_coupling_size_MHz": 15.0, "highest_NQR_line_MHz": 4.5}}}, "ground_state": {"method": "r²SCAN", "program": "our DFT code", "energy_above_hull_meV_per_atom": 109, "magnetic_order": "none"}, "notes_on_the_results": {"notes": ["At Zr and Pd, a coarser mesh of k-points may change the gradient by up to a quarter, or by 0.04 × 10²¹ V/m² where it is small."]}, "run_times": {"this_property": ["Our DFT code, r²SCAN single point with electric field gradients (4 atoms, 16,000 k-points): 27 s on 16 vCPUs (Intel Xeon).", "Our DFT code, r²SCAN single point with electric field gradients (4 atoms, 5,488 k-points): 28 s on 4 vCPUs (Intel Xeon).", "Together these used 9.1 vCPU-minutes."]}}